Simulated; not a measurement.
{"fragment": "Al(CH3CH(CH2)CH3)3", "formula": "AlC12H27", "covered_by": "CH2CHCH2*, 3 in the cell, or 1.8 a nm²", "abbreviations": {"CH3CH(CH2)CH3": "isobutyl, C4H9"}, "face": "NiAl(110)", "about": "Part of a network of reactions for the thermal atomic layer deposition of NiAl on itself. The slab was cut from the crystal at rev-vdW-DF2's lattice (a = 2.881 Å), and is 6.2 Å thick, with its lowest 50% of atoms held and Al and Ni outermost. In rev-vdW-DF2 it had the lowest surface energy of 8 endings of 5 low-index faces that aren't polar, each in its smallest cell, at chemical potentials midway between those of the film's equilibria with its two neighbouring solids. In rev-vdW-DF2's tests of this slab with Cl, CO and an adatom, a finer k-mesh than the energies' moved an energy of adsorption by up to 0.02 eV (1.2%), a wider cell (where the site was the same) by 0.01 eV (1.1%), and more held layers by 0.04 eV (2.9%), where the percentages are of those energies' mean size.", "method": "Plane-wave PAW DFT in our DFT code. rev-vdW-DF2 made the structures and vibrations, from starts that learned potentials proposed, and r²SCAN+rVV10, optB88-vdW and RPBE are single points on those structures. optB88-vdW is close kin to rev-vdW-DF2, so their agreement shows little. RPBE has no dispersion, so it binds large fragments too weakly, to the slab and to each other. A star marks what is adsorbed. Energies are electronic, with no zero-point energy unless they say so. PET-MAD ran with D3 dispersion. The slab is Al56Ni56, with its lowest 56 atoms held, in a cell of 1.64 nm² by 25 Å, with a dipole correction. Its k-mesh is 2×2 shifted for structures and 3×3 for energies, which are extrapolated from a Gaussian smearing of 0.2 eV. Each energy had a search for lower electronic states. rev-vdW-DF2's also tested for a magnet, and the other methods have spin only where it found one. In a bond or a structure the slab's atoms are marked (s) and the layer's (l), and z is from the slab's highest atom under the layer alone. Atoms count as bonded within 1.22 times the sum of their covalent radii plus 0.1 Å, and hollows of different stacking aren't told apart. Wavenumbers are with the slab held still, so by the reduced mass the stretch of a bond to one of its atoms is too low, by up to about half where that atom is much the lighter. The layer is held still too, so the stretch of a heavy atom's bond to one of its light atoms can be several times too low. The layer's copies are spectators, and whatever the equation names is added to them. Every structure has that same count, which stay whole on the slab but are arranged anew, and its energy is taken against the layer alone, as its own search arranged it, which needn't be the lowest way. What is added can squeeze the spectators into the rest of a small cell, which can cost more than on a wide face at this coverage. Only a metal atom that is added, bare or in a complex, may bond to spectators, and not if one of its ligands is their like. Any other bond to one counts as another species, and so as another step. Whether such a layer would form, or last at a process's temperature, isn't tested here.", "the_layer_alone_in_rev-vdW-DF2": {"copies_by_their_bonds": {"C to 1 Ni (×3)": 2, "C to 1 Al; C to 1 Ni (×2)": 1}}, "known_errors": ["Against 9 binding energies of H, O and small molecules on Ru, Rh and Ir, derived from measurements, the mean absolute error was 0.33 eV (29% of the mean size) in rev-vdW-DF2, 0.49 (43%) in r²SCAN+rVV10, 0.33 (29%) in optB88-vdW and 0.29 (25%) in RPBE. In rev-vdW-DF2, all of them were too strong. RPBE's error is mostly that of NH₃ and two alkanes, which it binds too weakly or not at all. In rev-vdW-DF2, 7 differences between them of over 0.2 eV (0.61 on average) were 25% off, and 100% had the right sign. So rev-vdW-DF2 missed our pass mark (0.2 eV and 25%, with differences under 50% off and 85% right in sign). Trends between faces are barely tested. No measured case had a halogen, a precursor or a large ligand, or was on Mo or a compound.", "In all 26 whole reactions that were checked against tabulated enthalpies (of metal halides, carbonyls and RuO₄), all four methods put the way from the gaseous precursor to the film too far uphill, by a mean 1.6 to 1.9 eV a molecule (47% to 57% of the mean size). Their spread doesn't show this error, and how it's shared among the steps is unknown.", "That check is of clean faces. Among spectators only two values were checked, water's binding among O on Ru and CO's barrier to burning among O on Rh (with 0.44 of a layer, against the measured 0.5), and the mean absolute error was 0.18 eV (20% of the mean size) in rev-vdW-DF2, 0.33 (37%) in r²SCAN+rVV10, 0.18 (21%) in optB88-vdW and 0.27 (30%) in RPBE. These are too few for a pass.", "A lower arrangement may exist. A fragment that is no step's reactant has seldom had such a start.", "Of 161 random states and tops on covered faces, a search twice as long from another seed found one lower by over 0.1 eV for 29 (18%), by 1.12 eV at most, and only a higher one for 25. It found one for 1 of the 2 that had none.", "In 14 random cases with no spin in the narrower cells, VASP's r²SCAN+rVV10 gave the saddles' heights over their two ends within 0.008 eV of this program's on average (1.0% of their mean size), and 0.04 eV at worst."], "search": "The learned potential PET-MAD relaxed 56 starts, and then 32 changes to the lowest. The starts brought the free molecule down onto the layer or into a hole in it, or took its poses from the clean face, so a lower form may lie behind a barrier. One more had DFT's state on the clean face, held while the spectators settled. Another learned potential relaxed the lowest again. DFT relaxed 6 of the proposed structures.", "reaction": "Al(CH3CH(CH2)CH3)3(g) → Al(CH3CH(CH2)CH3)3*", "its_energy_eV": {"covered": {"rev-vdW-DF2": -1.39, "r²SCAN+rVV10": -1.42, "optB88-vdW": -1.69, "RPBE": 0.71, "range": "2.40 eV, 184% of their mean size (0.30 eV without RPBE)", "signs": "differ, but only by RPBE's"}}, "in_rev-vdW-DF2": {"bonded": "Al to 2 Al and 2 Ni; C to 1 Al", "bonds_to_the_slab_Å": {"Al1–Ni(s)": [2.59, 2.89], "Al1–Al(s)": [2.71, 3.13], "C15–Al(s)": [2.25]}, "own_bonds_Å": {"Al1–C2": 2.01, "C2–C5": 1.53, "C5–C7": 1.53, "C5–C11": 1.53, "Al1–C15": 2.28, "C15–C18": 1.55, "C18–C20": 1.53, "C18–C24": 1.52, "Al1–C28": 2.02, "C28–C31": 1.55, "C31–C33": 1.53, "C31–C37": 1.53}, "bader_charge_e": -0.27, "bader_charges_e": {"Al1": 2.04, "C2": -0.62, "C5": 0.08, "C7": 0.02, "C11": 0.02, "C15": -0.77, "C18": 0.07, "C20": 0.02, "C24": 0.03, "C28": -0.65, "C31": 0.08, "C33": 0.03, "C37": 0.03}, "work_function_eV": {"the_layer_alone": 4.04, "with_it": 4.1}, "wavenumbers_cm-1": "23 44 45 53 55 58 67 79 84 97 102 119 129 148 171 176 197 223 237 240 248 258 263 284 291 325 344 367 382 390 395 414 418 504 553 571 593 625 660 794 806 809 889 890 897 924 930 933 936 941 945 994 1000 1013 1038 1050 1055 1123 1143 1146 1151 1153 1162 1178 1187 1190 1268 1281 1287 1293 1302 1305 1338 1340 1341 1349 1359 1361 1364 1375 1389 1423 1427 1430 1432 1435 1436 1441 1444 1445 1447 1449 1454 2735 2771 2844 2856 2862 2872 2905 2907 2912 2917 2917 2920 2921 2922 2946 2973 2975 2976 2977 2979 2982 2982 2984 2993 2994 2998 3001", "to_the_nearest_spectators_Å": ["H6–H(l) 2.15", "H16–H(l) 2.25", "H25–H(l) 2.51"], "structure_Å": "Al1 0.00 0.00 2.11; C2 -1.23 -1.17 3.19; H3 -1.20 -0.74 4.22; H4 -2.25 -1.00 2.82; C5 -1.00 -2.68 3.31; H6 -1.03 -3.11 2.28; C7 0.35 -3.04 3.92; H8 0.47 -4.13 4.04; H9 1.18 -2.69 3.28; H10 0.47 -2.58 4.91; C11 -2.15 -3.35 4.09; H12 -2.22 -2.92 5.10; H13 -3.12 -3.17 3.58; H14 -2.01 -4.43 4.19; C15 -0.91 2.05 2.51; H16 -0.20 2.89 2.37; H17 -0.52 1.57 3.44; C18 -2.29 2.63 2.90; H19 -2.81 2.94 1.97; C20 -2.12 3.89 3.76; H21 -3.09 4.32 4.03; H22 -1.57 3.66 4.69; H23 -1.55 4.66 3.21; C24 -3.21 1.62 3.58; H25 -3.43 0.76 2.92; H26 -2.76 1.22 4.51; H27 -4.17 2.09 3.84; C28 1.83 0.22 2.94; H29 2.33 -0.76 2.74; H30 2.44 0.95 2.38; C31 1.90 0.54 4.45; H32 0.94 0.28 4.94; C33 2.99 -0.26 5.15; H34 3.04 -0.04 6.23; H35 3.98 -0.03 4.72; H36 2.83 -1.35 5.03; C37 2.13 2.04 4.67; H38 2.13 2.30 5.75; H39 3.11 2.33 4.26; H40 1.37 2.66 4.18; Al(s) 1.48 -1.63 -0.12; Al(s) -0.92 1.78 0.28; Ni(s) -0.80 -0.71 -0.25; Ni(s) 1.37 0.86 -0.29; H(l) -0.82 -5.24 2.34; H(l) 1.23 4.62 2.22; H(l) -5.52 -0.55 2.45"}, "notes": ["So that value says nothing of the layer's effect, and isn't given."], "run_times": ["a search for a fragment's layers with the learned potential PET-MAD (240 atoms): 11,784 s on 16 vCPUs (AMD EPYC).", "anneals by molecular dynamics, and relaxations with a learned potential, and not DFT (136 atoms): 126 s on one shared H100.", "relaxations with a learned potential, and not DFT, 2 runs (136 to 176 atoms): 2 s each on one shared H100.", "rev-vdW-DF2 relaxation of a slab in our DFT code, 11 runs (136 to 176 atoms): 246 to 1,670 s each on 16 vCPUs (AMD EPYC, Intel Xeon).", "rev-vdW-DF2 single point on a slab in our DFT code, with a search for lower electronic states, 7 runs (136 to 176 atoms): 48 to 1,080 s each on 16 vCPUs (AMD EPYC, Intel Xeon).", "a search for a fragment's poses with the learned potential PET-MAD (152 atoms): 2,747 s on 16 vCPUs (AMD EPYC).", "a search for a fragment's poses among spectators with the learned potential PET-MAD (176 atoms): 1,986 s on 16 vCPUs (Intel Xeon).", "a search for spectators' places around a held fragment with the learned potential PET-MAD (176 atoms): 198 s on 16 vCPUs (Intel Xeon).", "r²SCAN+rVV10 single point on a slab in our DFT code, with a search for lower electronic states, 4 runs (136 to 176 atoms): 379 to 529 s each on 16 vCPUs (AMD EPYC, Intel Xeon).", "optB88-vdW single point on a slab in our DFT code, with a search for lower electronic states, 4 runs (136 to 176 atoms): 74 to 138 s each on 16 vCPUs (AMD EPYC, Intel Xeon).", "RPBE single point on a slab in our DFT code, with a search for lower electronic states, 4 runs (136 to 176 atoms): 102 to 203 s each on 16 vCPUs (Intel Xeon).", "rev-vdW-DF2 force constants of an adsorbate by finite differences in our DFT code, 7 runs (176 atoms): 921 to 2,495 s each on 16 vCPUs (AMD EPYC, Intel Xeon).", "rev-vdW-DF2 relaxation with a molecule's height held in our DFT code, with the learned potential PET-MAD choosing the steps, 2 runs (176 atoms): 509 to 716 s each on 16 vCPUs (AMD EPYC, Intel Xeon)."]}